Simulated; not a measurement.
{"subject": "Diffusion of one F adatom on Hf(0001)", "series": ["Adatoms on Hf(0001), in which the adatom changes", "F adatoms on metals' close-packed faces, in which the substrate's metal changes"], "substrate": "The cell has Hf₆₄ and one adatom, in 12.64 × 12.64 Å at 60°, and is 22.8 Å high. It was cut from the hcp crystal (a = 3.160 Å in PBEsol, and r²SCAN+rVV10's c/a of 1.577), with close-packed rows along x, and its lowest 32 atoms are held. The clean slab was relaxed in each semilocal method, also from one random shake, which found nothing lower by over 0.02 eV. No other reconstruction was tried, whatever the real face does.", "method": {"PBEsol": "Plane-wave PAW in the DFT code, with a cutoff of 510 eV (the middle of a smooth one), 3 × 3 k-points centred on Γ, Gaussian smearing of 0.15 eV extrapolated to zero, and a dipole correction. Sites and saddles were run without spin, unless a test of each found a lower magnetic state. Each site and saddle is converged to 0.03 eV/Å on DFT's own forces, and each saddle's DFT curvature along its path is negative or nearly zero, unless a doubt says otherwise. Forces had an SCF tolerance of 1e-6 eV an atom, which is looser than the default. Each energy had the default, and the program's search for lower electronic states. In a magnetic slab that search keeps the order of the slab's moments.", "r²SCAN+rVV10": "Converged in the same way at its own lattice constant (+0.8%), with a cutoff of 570 eV. Its points began at PBEsol's, and it had no search of its own for other sites or paths.", "RPBE": "Converged in the same way at its own lattice constant (+2.3%), with a cutoff of 510 eV. Its points began at PBEsol's, and it had no search of its own for other sites or paths.", "search": "The learned potential PET-MAD-S v1.6.0, corrected to this case's 13 PBEsol points, proposed the structures. From 6 unlike places it found 2 sites and traced 2 paths between sites. Exchange with the surface's atoms isn't covered. Every energy here is DFT's, but which sites a saddle joins, and the stability of each point in other directions, rest on that corrected potential.", "left_out": "The energies have no zero-point or thermal part, and no spin–orbit coupling. The cell is neutral, and the surface has no defects but those named."}, "known_errors": ["Against 87 measured barriers on flat faces, mostly of metals, r²SCAN+rVV10's median error is 26% (0.08 eV), more often too high than too low, which misses our mark of 20%. Between cases that share an adatom or a substrate and differ by over 0.1 eV, it has the right order in 169 of 186 pairs, with a mean error of 47% of the mean difference. The measurements have errors too, and those of different laboratories sometimes differ severalfold. On the 67 that all three have, the median errors are 25% in r²SCAN+rVV10, 26% in PBEsol and 19% in RPBE.", "Against 26 measured adsorption energies of metal atoms, nearly all on metals, r²SCAN+rVV10's median error is 26% (0.53 eV; always guessing the measured median gives 15%), and it binds too strongly in 21. That misses our mark of 10%.", "A harder search from other starts, begun on another potential, was made for 24 random cases of this sort. It changed none of 31 barriers by over 0.03 eV, and 2 more had a value in only one of the searches. Rearranged structures are only met by chance, and it met one over 0.1 eV below the usual search's lowest in 1 of those cases. In one its lowest site was 1.6 eV (20%) higher.", "In 15 random cases on flat metals, two more layers with a finer k-mesh and more vacuum changed barriers by a mean of 0.01 eV (2% of their mean size) and at most 0.03 eV, and adsorption energies by a mean of 0.04 eV (1% or less of their mean size) and at most 0.14 eV. In 1 case the larger cell gave no barrier. In one more the two cells' lowest sites were unlike structures, 2.8 eV apart.", "In 11 random cases on flat metals, a wider cell changed barriers by a mean of 0.01 eV (3% of their mean size) and at most 0.07 eV, and adsorption energies by a mean of 0.04 eV (1% of their mean size) and at most 0.11 eV. In one more the two cells' lowest sites were unlike structures, 1.1 eV apart."], "meanings": "An adsorption energy is from the clean slab and the free atom, and is negative where the atom binds. A barrier for hopping is the highest saddle on the lowest route that was found from the adatom's lowest site to a copy of it, less that site's energy. A structure counts as rearranged, and not as a site, if an atom of the slab has left its place, or if the adatom lies over 2 Å below where it would touch the slab from above (by covalent radii).", "doubts": ["Some of these results are doubtful; see the notes after them."], "energies_eV": {"barrier for hopping, in the easiest direction": {"PBEsol": 0.317, "r²SCAN+rVV10": 0.479, "RPBE": 0.349}, "adsorption energy": {"PBEsol": -6.75, "r²SCAN+rVV10": -6.697, "RPBE": -6.091}}, "agreement_between_methods": ["The barrier for hopping spans 0.162 eV among these 3 methods, or 42% of their mean size.", "The adsorption energy spans 0.659 eV among these 3 methods, or 10% of their mean size.", "They agree on the sign of each energy that more than one of them gives."], "rates_per_second": {"about": "At 25, 100, 250 and 400 °C, for crossing one copy of that saddle from the site that its barrier counts from, by transition-state theory with no tunnelling or recrossing. Every method takes PBEsol's prefactors, which treat the adatom alone, on a held slab, as a quantum harmonic oscillator. The prefactors haven't been checked against measurements, and an error of 0.1 eV in a barrier changes a rate 49-fold at 25 °C and 5.6-fold at 400 °C.", "hopping, in the easiest direction": {"prefactor": "4.7e12, 4.7e12, 4.7e12, 4.7e12 (from vibrations of 6.4, 6.5 and 9.5 THz at the site, and 7.9 and 10.7 THz across the saddle)", "PBEsol": "2.1e7, 2.5e8, 4.2e9, 2.0e10", "r²SCAN+rVV10": "3.8e4, 1.6e6, 1.1e8, 1.2e9", "RPBE": "6.0e6, 9.1e7, 2.1e9, 1.2e10", "fastest_over_slowest": "5.5e2, 1.5e2, 36, 16"}}, "routes_in_PBEsol": {"barrier for hopping, in the easiest direction": "Routes of this height span the whole plane. On the corrected potential one of them has 2 moves, of 1.8 and 1.8 Å, and advances by (-1.6, 2.7) Å."}, "sites_and_saddles_in_PBEsol": {"lowest site": {"place": "an fcc hollow (above no atom of the second layer)", "nearest_neighbours_A": "3 Hf at 2.23", "height_over_the_clean_slab's_outermost_atom_A": 1.25, "most_displaced_atom_of_the_slab": "Hf, by 0.07 Å", "adatom's_Hirshfeld_moment_muB": 0.0, "change_in_the_work_function_eV": -0.09, "atoms_around_the_adatom_A": "F 0.00 0.00 0.00; Hf 1.62 0.94 -1.20; Hf -1.62 0.94 -1.20; Hf 0.00 -1.87 -1.20; Hf 0.00 3.69 -1.26; Hf 3.20 -1.85 -1.26; Hf -3.20 -1.85 -1.26; Hf 1.57 -0.90 -3.55; Hf 0.00 1.81 -3.55; Hf -1.57 -0.90 -3.55"}, "saddle of the hop": {"energy_over_the_lowest_site_eV": 0.317, "place": "0.4 Å from a bridge", "nearest_neighbours_A": "2 Hf at 2.15", "height_over_the_clean_slab's_outermost_atom_A": 1.45, "most_displaced_atom_of_the_slab": "Hf, by 0.12 Å", "adatom's_Hirshfeld_moment_muB": 0.0, "change_in_the_work_function_eV": -0.07, "adatom's_rough_share_of_the_motion_along_the_path": 0.92, "atoms_around_the_adatom_A": "F 0.00 0.00 0.00; Hf 0.47 1.60 -1.37; Hf -1.15 -1.20 -1.37; Hf 2.02 -1.16 -1.41; Hf -2.85 1.65 -1.48; Hf 0.41 -0.24 -3.74; Hf 0.39 -3.88 -1.47; Hf 3.55 1.61 -1.47"}, "other site 1": {"energy_over_the_lowest_site_eV": 0.28, "place": "an hcp hollow (above an atom of the second layer)", "nearest_neighbours_A": "3 Hf at 2.25", "height_over_the_clean_slab's_outermost_atom_A": 1.42, "most_displaced_atom_of_the_slab": "Hf, by 0.09 Å", "adatom's_Hirshfeld_moment_muB": 0.0, "change_in_the_work_function_eV": -0.08, "atoms_around_the_adatom_A": "F 0.00 0.00 0.00; Hf -1.56 -0.91 -1.34; Hf 0.02 1.81 -1.34; Hf 1.58 -0.90 -1.33; Hf 0.01 0.00 -3.72; Hf -3.17 1.83 -1.46; Hf 0.00 -3.66 -1.46; Hf 3.18 1.83 -1.46"}}, "clean_surface": {"work_function_eV": {"PBEsol": 4.44, "r²SCAN+rVV10": 4.34, "RPBE": 4.19}, "top_layer's_d_band_centre_from_the_Fermi_level_eV": {"PBEsol": {"Hf": 1.63}}, "largest_Hirshfeld_moment_of_an_atom_muB": {"PBEsol": 0.0, "r²SCAN+rVV10": 0.88, "RPBE": 0.59}}, "free_atom": {"moment_muB": {"PBEsol": 1.0, "r²SCAN+rVV10": 1.0, "RPBE": 1.0}}, "notes_on_the_results": {"doubts": ["For the lowest site, the program warned in r²SCAN+rVV10 that it couldn't confirm the electronic state as the lowest.", "For the lowest site, the program warned in RPBE that it couldn't confirm the electronic state as the lowest.", "The clean slab is magnetic in r²SCAN+rVV10 (up to 0.88 μB on an atom) and RPBE (up to 0.59 μB on an atom), but not in PBEsol. That magnetism may be an error of the functional, which its values then carry."]}, "run_times": ["r²SCAN+rVV10 relaxation of a bulk metal in the DFT code (2 atoms): 16 s on 8 vCPUs (AMD EPYC).", "r²SCAN+rVV10 relaxation of a clean slab (64 atoms): 4,021 s on 16 vCPUs (AMD EPYC).", "PBEsol relaxation of a bulk metal in the DFT code (2 atoms): 10 s on 8 vCPUs (AMD EPYC).", "PBEsol relaxation of a clean slab, 2 runs (64 atoms): 178 to 655 s each on 16 vCPUs (AMD EPYC).", "search for sites and paths on the learned potential PET-MAD-S v1.6.0 (65 atoms): 75 s on 8 vCPUs (AMD EPYC).", "PBEsol single points that steer the search in the DFT code (65 atoms): 25 s on one H100.", "search for sites and paths on the learned potential PET-MAD-S v1.6.0, corrected to the DFT points so far, 2 runs (65 atoms): 99 to 133 s each on 8 vCPUs (AMD EPYC).", "PBEsol points that settle a minimum, and its search for lower states, in the DFT code, 2 runs (65 atoms): 54 to 59 s each on one H100.", "PBEsol points that settle a saddle, and its search for lower states, in the DFT code (65 atoms): 63 s on one H100.", "PBEsol single point of a clean slab, with the search for lower states, in the DFT code (64 atoms): 1,041 s on 16 vCPUs (AMD EPYC).", "PBEsol states of a free atom in the DFT code (1 atoms): 11 s on 8 vCPUs (AMD EPYC).", "PBEsol single points for the adatom's vibrations in the DFT code, 2 runs (65 atoms): 26 to 29 s each on one H100.", "r²SCAN+rVV10 single point of a clean slab, with the search for lower states, in the DFT code (64 atoms): 6,740 s on 16 vCPUs (AMD EPYC 9755).", "r²SCAN+rVV10 states of a free atom in the DFT code (1 atoms): 36 s on 8 vCPUs (AMD EPYC).", "r²SCAN+rVV10 points that settle a minimum, and its search for lower states, in the DFT code, 2 runs (65 atoms): 255 to 269 s each on one H100.", "r²SCAN+rVV10 points that settle a saddle, and its search for lower states, in the DFT code (65 atoms): 148 s on one H100.", "RPBE relaxation of a bulk metal in the DFT code (2 atoms): 22 s on 8 vCPUs (AMD EPYC).", "RPBE relaxation of a clean slab, 2 runs (64 atoms): 407 to 859 s each on 16 vCPUs (AMD EPYC).", "RPBE single point of a clean slab, with the search for lower states, in the DFT code (64 atoms): 3,040 s on 16 vCPUs (Intel Xeon).", "RPBE states of a free atom in the DFT code (1 atoms): 22 s on 8 vCPUs (AMD EPYC 9755).", "RPBE points that settle a minimum, and its search for lower states, in the DFT code, 2 runs (65 atoms): 61 to 139 s each on one H100.", "RPBE points that settle a saddle, and its search for lower states, in the DFT code (65 atoms): 145 s on one H100."]}